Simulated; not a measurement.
{"formula": "KV10S16", "space_group": "P2/c", "property": "Bader charges", "method": {"name": "r²SCAN, with Bader's analysis of the density", "program": "our DFT code", "known_error": "In our tests on over 100 crystals, our DFT code's and VASP's mean charges of an element differed by 0.01 e in the median, and by about 0.3 e at most, in perchlorates, where our DFT code's match a calculation with all the electrons."}, "notes": ["Sites are numbered by element in the order of the structure's list, and are given only where an element's atoms differ by 0.05 e or more.", "A Bader charge is not an oxidation state: in a salt it's usually smaller, and in an alloy it also counts how the atoms share the space.", "Our own script averages the atoms' charges, and gives any maximum of the density on a bond between two like atoms of a non-metal or metalloid to those atoms.", "Electrons between the atoms, as in an electride, count as an atom's unless the density has a maximum there.", "The remaining notes are on the crystal's structure and ground state.", "A measured crystal that otherwise matches it is reported with a distortion to a lower symmetry, which the calculated one lacks.", "Without a U, r²SCAN can turn an insulating sulfide or selenide with moments into a metal, as r²SCAN did GaV₄S₈ in our tests, though most such metals had no gap in HSE06 either.", "r²SCAN can give a metal moments that are too large, or that the real one lacks, and can choose the wrong order.", "r²SCAN's large moments on V made several metals' volumes over 5% too large in our tests."], "caution": "The crystal's structure or ground state is in some doubt; see the notes after the results.", "structure": {"cell": {"a": 8.574, "b": 6.951, "c": 17.563, "beta": 104.21}, "sites": [["K", "2e", 0, 0.1251, 0.25], ["V", "2f", 0.5, 0.3761, 0.25], ["V", "2f", 0.5, 0.8739, 0.25], ["V", "4g", 0.1469, 0.1251, 0.037], ["V", "4g", 0.147, 0.3751, 0.5379], ["V", "4g", 0.4844, 0.1251, 0.4012], ["V", "4g", 0.4837, 0.3751, 0.9008], ["S", "4g", 0.0105, 0.1249, 0.5879], ["S", "4g", 0.0099, 0.3748, 0.0874], ["S", "4g", 0.3212, 0.1251, 0.8359], ["S", "4g", 0.321, 0.3751, 0.3358], ["S", "4g", 0.3339, 0.125, 0.1757], ["S", "4g", 0.3338, 0.375, 0.6757], ["S", "4g", 0.3422, 0.1253, 0.511], ["S", "4g", 0.3421, 0.3753, 0.011]], "relaxed_in": "r²SCAN", "starting_structure": "a measured one from the Crystallography Open Database"}, "values": {"mean_charges_e": {"K": 0.86, "V": 1.51, "S": -1.0}, "charges_of_unlike_sites_e": {"S1": -0.94, "S2": -0.94, "S3": -0.94, "S4": -0.94, "S5": -1.02, "S6": -0.98, "S7": -1.11, "S8": -1.11}, "mean_basin_volumes_Å3": {"K": 20.8, "V": 9.5, "S": 23.9}}, "ground_state": {"method": "r²SCAN", "program": "our DFT code", "energy_above_hull_meV_per_atom": 6, "magnetic_order": "antiferromagnetic", "kind_of_order_is_decided_in_this_method": false}, "notes_on_the_results": {"notes": ["The remaining notes are on the crystal's structure and ground state.", "Its volume ends 8% larger than in the measured structure from which it began, which is beyond the usual error.", "The crystal's relaxation began in space group P2 with 54 atoms in the primitive cell, and ended within 0.03 Å of the higher symmetry of space group P2/c.", "The magnetic order is undecided, since the lowest states are too close to rank with confidence.", "Against the structure on which the magnetic orders were first compared, the lowest one's relaxation strains the crystal by up to 1.7% and shifts atoms by up to 0.07 Å."]}, "run_times": {"this_property": ["Our DFT code, r²SCAN single point with Bader charges (108 atoms, 48 k-points, spin-polarised): 5.0 min on 32 vCPUs (Intel Xeon)."]}}